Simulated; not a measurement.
{"formula": "Cu2HgSnTe3Se", "space_group": "Cm", "property": "lattice thermal conductivity", "of": {"temperature_K": 600}, "method": {"name": "the phonons' Boltzmann equation with three-phonon, four-phonon and isotope scattering but none by electrons, and wave-like tunnelling between branches, on forces from r²SCAN+rVV10", "program": "The DFT code, phono3py 4.13 and FourPhonon 1.3, with our own scripts for the force constants", "known_error": "In our tests near 300 K, some in PBEsol, crystals that were too anharmonic for this method or had imaginary modes came out at 0.3 to 4 times the measured value."}, "notes": ["Te and Se are ordered here on sites with like surroundings, over which a real sample may mix them at random. The conductivity is the ordered model's. Scattering by disorder is left out, so the disordered alloy's may be several times lower, above all where it mixes unlike masses.", "An element's sites are numbered in the order in which the structure lists them.", "The supercells' electrons are smeared by 0.2 eV, which weakens any anomaly that comes from the Fermi surface.", "Wavevectors q are in the reciprocal axes of the conventional cell.", "The values leave out spin–orbit coupling.", "The remaining notes are on the crystal's structure and ground state.", "r²SCAN+rVV10 puts Cu's and Ag's filled d levels too high, so such a compound's gap is typically 0.6 to 1.1 eV too narrow, and can close."], "caution": "Some of these results are doubtful; see the notes after them.", "structure": {"cell": {"a": 8.655, "b": 8.669, "c": 7.407, "beta": 125.39}, "sites": [["Cu", "4b", 0, 0.2369, 0], ["Hg", "2a", 0.4895, 0, 0.4827], ["Sn", "2a", 0.0054, 0, 0.4811], ["Te", "2a", 0.6091, 0, 0.2001], ["Te", "4b", 0.1389, 0.2472, 0.775], ["Se", "2a", 0.1045, 0, 0.2092]], "relaxed_in": "r²SCAN+rVV10", "starting_structure": "a calculated one from the Open Quantum Materials Database"}, "values": {"conductivity_W_per_m_K": null}, "ground_state": {"method": "r²SCAN+rVV10", "program": "dft", "energy_above_hull_meV_per_atom": 16, "magnetic_order": "none"}, "notes_on_the_results": {"notes": ["The conductivity isn't settled, since in displacements as large as thermal motion's at 600 K the cubic forces are 34.4% of the harmonic ones, and we trust force constants of the lattice at rest only up to 30%. The fitted force constants give no imaginary phonon.", "Its phonons' widths are on average 8.3% of their frequencies, where we trust this perturbation theory only up to 8%. Without four-phonon scattering, whose calculated rates are unsure once they are so high, the mean width would be 4.5%. The solution itself came to 0.91 W/(m K), as a mean over directions. That and the figures below may be far off, and count as no values. In our tests, crystals that were too anharmonic mostly came out at 0.4 to 0.9 times their measured conductivities, but CuI at 4 times. The force constants were fitted to the forces in 178 randomly displaced supercells, without the long-range forces of Born charges, which need a gap.", "By direction, the solution came to 1.01 W/(m K) along a, 1.00 along b and 0.82 along c, and its principal values are 0.73, 1.00 and 1.01. The lowest lies 2° from the normal to a and b.", "In r²SCAN+rVV10 the crystal has no gap, or one of under 0.1 eV. Heat that electrons carry, which is most of a good metal's, is left out, and so is their scattering of phonons. In our test, InAs, InSb and black phosphorus, whose calculated gaps are under 0.1 eV, came within 13% of their measured conductivities. Cu, TiC and θ-TaN came within 15% of the lattice's part in published calculations that have that scattering, but W was 4 times as high. Al was about 2 to 3.5 times as high as published even without it. TiN, HfN, TaC and NbC, which were checked for their high values, were 4 to 9 times as high as published lattice parts.", "The heat capacity is 1.45 MJ/(m³ K). In displacements as large as classical thermal motion's, the cubic forces are 34% of the harmonic ones. The strongest bonds set that figure, which says little of a loosely held atom. Over all the modes, most of which carry little heat, the phonons' widths are on average 8.3% of their frequencies, and would be 4.5% without four-phonon scattering. Four-phonon collisions make 33% of the scattering of those that carry the heat.", "Half of the heat is carried by phonons below 20 cm⁻¹, and nine tenths below 74, in a spectrum that reaches 211 and whose widest gap runs from 191 to 207. Half is carried by free paths of over 34 nm, in modes that hold 0.38% of the heat capacity. Half is carried by phonons that are faster than 1.6 km/s, and half by those that live longer than 18 ps. These medians follow whichever modes still carry the heat, so more scattering can raise them.", "By frequency, in steps of 10 cm⁻¹ from zero, the shares of the heat are 14, 35, 16, 4, 8, 6, 4, 5 and 3%, with 4% above 90. By branch, counted from the lowest at each wavevector, the first 6 carry 30, 25, 13, 4, 5 and 3%, and the other 18 together 19%.", "These are the 8 modes with the largest shares of the heat on this mesh of 1,458 wavevectors, each with its number of equivalent wavevectors, its frequency, speed and lifetime, and their joint share: branch 1 at q = (1/9, 1/9, 0), ×4, 10 cm⁻¹, 1.8 km/s, 110 ps, 3.7%; branch 2 at q = (0, 1/9, 0), ×2, 8 cm⁻¹, 1.9 km/s, 180 ps, 3.4%; branch 1 at q = (1/9, 1/9, −1/9), ×4, 10 cm⁻¹, 1.8 km/s, 87 ps, 2.7%; branch 1 at q = (1/9, 0, 0), ×2, 8 cm⁻¹, 1.6 km/s, 170 ps, 2.7%; branch 3 at q = (0, 0, 1/9), ×2, 20 cm⁻¹, 3.1 km/s, 41 ps, 2.5%; branch 2 at q = (1/9, 0, 0), ×2, 8 cm⁻¹, 1.6 km/s, 150 ps, 2.4%; branch 3 at q = (0, 1/9, 0), ×2, 15 cm⁻¹, 3.4 km/s, 37 ps, 2.1%; branch 1 at q = (1/9, 0, −1/9), ×2, 8 cm⁻¹, 1.5 km/s, 140 ps, 2.0%. The modes nearest Γ also stand for the longer waves that the mesh misses, so their shares, and those of the lowest frequencies, depend on the mesh. The four-phonon rates are sampled at random, so the lifetime and share of a mode that is scattered mostly that way can be far off.", "It would be 49% higher without four-phonon scattering, the same with one isotope of each element, and 1% lower by relaxation times, which treat every collision as resisting the flow. Tunnelling between modes gives 13% of it, or 0.12 W/(m K), which is left out of the shares of the heat above. Our own correction for the longest sound waves, which phono3py's mesh samples poorly, gives 14% of the conductivity. In grains of 100 nm, whose walls scatter every phonon, it is 0.65 W/(m K), or 71% as much. Of the heat in those grains, tunnelling aside, half is carried below 30 cm⁻¹ and nine tenths below 81, and the lowest three branches carry 54%. With the bulk crystal's tunnelling, the conductivity within such a grain is 0.73 W/(m K) along a, 0.72 along b and 0.58 along c. Tunnelling isn't calculated again for the mean values without four-phonon scattering, with one isotope of each element and in grains, but is held at 0.12 W/(m K).", "By the fitted force constants, the lowest optical mode at Γ is 33 cm⁻¹, moving the atoms mostly along a, with 48% of its kinetic energy on Hg, 31% on Te (27% on Te2) and 18% on Cu; and the lowest mode of the waves that double the cell, at q = (0, 0, 1/2), is 25 cm⁻¹, moving the atoms mostly along a, with 58% of its kinetic energy on Hg and 22% on Te (13% on Te2). Under 40 cm⁻¹ the fit can be off by tens of cm⁻¹, and can hide a weak instability.", "At 600 K its phonons are strongly damped. Heat then also shifts their frequencies, which is left out, and can change the value by a third or more.", "A separate calculation of its harmonic spectrum, by frozen waves, found no imaginary mode at its own wavevectors."]}, "run_times": {"this_property": ["Drawing of randomly displaced supercells: 1 s on 4 vCPUs (AMD EPYC).", "r²SCAN+rVV10 single point, 182 runs: from 16 s (32 atoms, 18 k-points) to 90 s (40 atoms, 60 k-points) on 16 vCPUs (AMD EPYC), summing to 1.8 h.", "phono3py and FourPhonon, phonon Boltzmann transport with three-phonon scattering and randomly sampled four-phonon processes, after a fit of force constants to given forces (8 atoms, 1,458 three-phonon q-points): 7.7 min on 16 vCPUs (Intel Xeon).", "Together these used 30 vCPU-hours."]}}